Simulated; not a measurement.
{"material": "MoP on β-Ga₂O₃(010)", "family": "contacts to zinc oxide and gallium oxide", "design": {"semiconductor": "beta-Ga2O3", "face": "(010)", "contact": "MoP"}, "name": "MoP on β-Ga₂O₃(010)", "semiconductor": "beta-Ga2O3", "semiconductor_face": "(010)", "contact": "MoP", "contact_structure": "relaxed from COD 1539074", "contact_space_group": "P-6m2", "spin": "none, so any magnetic order is left out", "terminating_element": null, "segregated_element": null, "method": "Periodic cells of alternating semiconductor and contact, each with two interfaces and its own orientation of the contact, which takes the strain. The learned potential PET-MAD chose each cell's endings and arrangement. The DFT code then relaxed all but the semiconductor's middle in r²SCAN (PAW, 480 eV). A barrier joins r²SCAN's Fermi level to the bulk's HSE06 band edges through the electrostatic potential in that middle. It and the interface energy are means of the cell's two interfaces. The interface energy is against the bulk semiconductor and the strained contact, whose strain energy is the learned potential's, at the chemical potentials given, which are in the middle of any range that is left free, and against the pure element for any added atoms. That with no reservoir has each cell at the potentials that favour it least, of those that the two crystals allow. A relaxation has settled once its forces are under 0.12 eV/Å and the next step promises under 0.03 eV, or once they are under 0.35 eV/Å and two steps have gained under 0.03 eV.", "check_against_measurements": {"summary": "This method failed its comparison with measurements on such contacts. Against published electron barriers of 28 contacts on ZnO and β-Ga₂O₃, it was 0.57 eV off (root mean square), and 0.28 eV too low on average. The difference between two contacts was 0.75 eV off, which is worse than the 0.25 eV of predicting none, as it makes barriers vary with the metal far more than measured ones do. Compounds and interface energies are unchecked. That comparison came before the search was made to favour stoichiometric faces, and a rerun of most of its cases was still worse than predicting none. The calculated gaps of ZnO and β-Ga₂O₃ are only 2.50 and 4.19 eV, against a measured 3.35 (as quoted in Allen's thesis, University of Canterbury, 2008) and 4.88 (as quoted by Mock et al., Physical Review B 96, 245205, 2017), so hole barriers are probably too low. So these values are this method's, and aren't known to be a real contact's.", "properties": {}}, "notes": ["with one cell, the barrier is that of the arrangement found, and another search could give a different one", "every interface is clean and at 0 K; the search lets the outer 3 to 4 Å of each crystal mix, which for a reactive metal can take up most or all of the contact, as that may be only 11 Å thick", "the search is short and can miss the lowest arrangement, and the barriers have no image lowering or band bending", "the k-mesh is shifted to leave out the zone's centre, so states at a band's very edge aren't sampled; a negative barrier means that the Fermi level lies in the band, and its size is rough", "in choosing the cells, any more or less O than a stoichiometric face has was priced at whichever end of the semiconductor's range of chemical potentials favours it least"], "caution": "Some of these results are doubtful; see the notes after them.", "electron_barrier_eV": 0.07, "hole_barrier_eV": 4.12, "hse06_band_gap_eV": 4.19, "interface_energy_J_per_m2": 1.63, "interface_energy_with_no_reservoir_J_per_m2": 2.31, "values_are": "means over the cells", "cells_without_a_result": 0, "barrier_standard_error_eV": 0.29, "barrier_standard_error_is": "from the difference between a cell's two interfaces", "chemical_potentials_against_the_elements_eV": {"Ga": -2.61, "O": -1.74, "Mo": -0.71, "P": -0.71}, "cells": [{"contact_face": "(0001)", "contact_strains_percent": [5.1, 3.6], "area_angstrom2": 69.1, "formula": "Ga59Mo28O89P35", "electron_barrier_eV": 0.07, "hole_barrier_eV": 4.12, "interface_energy_J_per_m2": 1.63, "rough_electron_barriers_at_the_semiconductors_upper_and_lower_faces_from_the_field_in_its_middle_eV": [0.35, -0.22], "k_mesh": [6, 2, 1], "largest_force_eV_per_angstrom": 0.087, "relaxation_settled": true, "thickest_mixed_layer_angstrom": 0.0, "contact_atoms": 63, "contact_atoms_over_3.6_angstrom_from_the_semiconductors": 40, "structure_from_the_learned_potential": {"lattice_angstrom": [[5.808, 0.0, 0.0], [2.884, 11.902, 0.0], [2.951, 1.617, 37.413]], "species": ["P", "P", "P", "P", "P", "P", "P", "Mo", "Mo", "Mo", "Mo", "Mo", "Mo", "Mo", "P", "P", "P", "P", "P", "P", "P", "O", "O", "O", "O", "Ga", "Ga", "Ga", "Ga", "O", "O", "Ga", "Ga", "O", "O", "O", "O", "O", "O", "Ga", "Ga", "O", "O", "O", "O", "Ga", "Ga", "O", "O", "Ga", "Ga", "Ga", "Ga", "Ga", "Ga", "O", "O", "O", "O", "O", "O", "Ga", "Ga", "Ga", "Ga", "O", "O", "O", "O", "O", "O", "Ga", "Ga", "Ga", "Ga", "O", "O", "O", "O", "O", "O", "Ga", "Ga", "Ga", "Ga", "O", "O", "O", "O", "O", "O", "Ga", "Ga", "Ga", "Ga", "O", "O", "O", "O", "O", "O", "Ga", "Ga", "Ga", "Ga", "O", "O", "O", "O", "O", "O", "Ga", "Ga", "Ga", "Ga", "O", "O", "O", "O", "O", "O", "Ga", "Ga", "Ga", "Ga", "O", "O", "O", "O", "O", "O", "Ga", "Ga", "Ga", "Ga", "O", "O", "O", "O", "O", "O", "Ga", "O", "Ga", "O", "Ga", "O", "Ga", "O", "O", "O", "O", "O", "Ga", "O", "O", "Ga", "O", "Ga", "Ga", "O", "O", "Ga", "Ga", "Ga", "O", "O", "O", "O", "P", "P", "P", "P", "P", "P", "P", "Mo", "Mo", "Mo", "Mo", "Mo", "Mo", "Mo", "P", "P", "P", "P", "P", "P", "P", "Mo", "Mo", "Mo", "Mo", "Mo", "Mo", "Mo", "P", "P", "P", "P", "P", "P", "P", "Mo", "Mo", "Mo", "Mo", "Mo", "Mo", "Mo"], "cartesian_positions_angstrom": [[4.274, 11.076, -15.78], [4.29, 0.864, -15.776], [7.197, 5.963, -15.721], [7.199, 9.396, -15.739], [1.397, 2.543, -15.722], [4.29, 7.674, -15.686], [4.297, 4.247, -15.678], [0.395, 0.789, -14.198], [6.193, 11.133, -14.2], [6.256, 4.232, -14.164], [6.255, 7.706, -14.156], [3.354, 9.452, -14.144], [3.354, 2.468, -14.129], [3.317, 5.955, -14.148], [7.182, 9.497, -12.78], [1.356, 2.431, -12.78], [4.275, 4.207, -12.766], [4.315, 7.712, -12.778], [4.314, 0.746, -12.648], [4.31, 11.17, -12.652], [7.108, 6.027, -12.607], [4.42, 4.255, -11.116], [4.261, 7.615, -11.129], [4.332, 0.392, -11.043], [4.357, 11.524, -11.043], [2.654, 6.716, -10.771], [6.028, 5.134, -10.751], [1.437, 2.134, -10.557], [7.248, 9.76, -10.552], [1.581, 3.997, -10.279], [7.18, 7.912, -10.223], [4.306, 10.832, -9.294], [4.388, 1.068, -9.291], [5.841, 9.811, -9.222], [2.843, 2.079, -9.224], [2.636, 10.125, -9.176], [6.043, 1.813, -9.172], [2.967, 5.974, -9.104], [5.749, 5.911, -9.095], [2.872, 4.096, -8.939], [5.836, 7.789, -8.936], [4.411, 11.816, -7.714], [4.28, 0.09, -7.709], [4.513, 7.98, -7.605], [4.184, 3.91, -7.598], [2.926, 7.063, -7.604], [5.767, 4.832, -7.591], [1.538, 3.834, -7.526], [7.158, 8.065, -7.515], [1.362, 1.818, -7.55], [7.327, 10.085, -7.549], [4.355, 10.859, -6.101], [4.335, 1.046, -6.098], [2.966, 4.056, -6.014], [5.725, 7.846, -6.014], [2.742, 9.991, -6.101], [5.949, 1.912, -6.101], [5.937, 9.869, -6.113], [2.752, 2.032, -6.111], [2.862, 5.998, -6.108], [5.838, 5.903, -6.104], [5.802, 4.873, -4.557], [2.89, 7.029, -4.557], [7.328, 10.013, -4.557], [1.364, 1.888, -4.557], [4.192, 3.996, -4.557], [4.5, 7.906, -4.557], [1.58, 3.888, -4.557], [7.111, 8.013, -4.557], [4.309, 0.045, -4.557], [4.382, 11.857, -4.557], [4.339, 10.824, -3.038], [4.352, 1.078, -3.038], [2.982, 4.062, -3.038], [5.709, 7.839, -3.038], [2.729, 9.947, -3.038], [5.962, 1.955, -3.038], [5.926, 9.839, -3.038], [2.766, 2.062, -3.038], [2.847, 5.996, -3.038], [5.844, 5.906, -3.038], [5.802, 4.873, -1.519], [2.89, 7.029, -1.519], [7.328, 10.013, -1.519], [1.364, 1.888, -1.519], [4.192, 3.996, -1.519], [4.5, 7.906, -1.519], [1.58, 3.888, -1.519], [7.111, 8.013, -1.519], [4.309, 0.045, -1.519], [4.382, 11.857, -1.519], [4.339, 10.824, 0.0], [4.352, 1.078, 0.0], [2.982, 4.062, 0.0], [5.709, 7.839, 0.0], [2.729, 9.947, 0.0], [5.962, 1.955, 0.0], [5.926, 9.839, 0.0], [2.766, 2.062, 0.0], [2.847, 5.996, 0.0], [5.844, 5.906, 0.0], [5.802, 4.873, 1.519], [2.89, 7.029, 1.519], [7.328, 10.013, 1.519], [1.364, 1.888, 1.519], [4.192, 3.996, 1.519], [4.5, 7.906, 1.519], [1.58, 3.888, 1.519], [7.111, 8.013, 1.519], [4.309, 0.045, 1.519], [4.382, 11.857, 1.519], [4.339, 10.824, 3.038], [4.352, 1.078, 3.038], [2.982, 4.062, 3.038], [5.709, 7.839, 3.038], [2.729, 9.947, 3.038], [5.962, 1.955, 3.038], [5.926, 9.839, 3.038], [2.766, 2.062, 3.038], [2.847, 5.996, 3.038], [5.844, 5.906, 3.038], [5.802, 4.873, 4.557], [2.89, 7.029, 4.557], [7.328, 10.013, 4.557], [1.364, 1.888, 4.557], [4.192, 3.996, 4.557], [4.5, 7.906, 4.557], [1.58, 3.888, 4.557], [7.111, 8.013, 4.557], [4.309, 0.045, 4.557], [4.382, 11.857, 4.557], [4.345, 10.857, 6.09], [4.378, 1.027, 6.097], [2.987, 4.078, 6.07], [5.692, 7.842, 6.044], [2.741, 9.971, 6.079], [5.99, 1.886, 6.105], [5.918, 9.857, 6.096], [2.819, 2.035, 6.114], [2.845, 6.01, 6.106], [5.832, 5.926, 6.093], [7.32, 9.987, 7.516], [1.619, 3.86, 7.486], [1.447, 1.893, 7.54], [4.343, 8.024, 7.542], [2.776, 7.044, 7.617], [7.031, 8.059, 7.612], [5.918, 4.891, 7.61], [4.3, 4.017, 7.654], [4.311, 0.008, 7.68], [4.418, 11.819, 7.695], [5.881, 6.074, 9.089], [6.024, 1.864, 9.085], [5.332, 7.846, 9.075], [2.656, 9.947, 9.135], [2.852, 2.05, 9.162], [4.39, 1.086, 9.174], [2.92, 6.118, 9.198], [4.284, 10.791, 9.204], [3.348, 4.184, 9.223], [5.849, 9.741, 9.226], [1.744, 4.08, 10.146], [7.23, 5.856, 10.329], [1.392, 2.311, 10.418], [7.228, 10.114, 10.499], [4.493, 4.036, 10.796], [4.369, 0.157, 10.835], [4.601, 7.878, 10.838], [4.378, 11.417, 10.937], [4.348, 4.149, 12.38], [4.415, 7.67, 12.403], [4.354, 11.066, 12.515], [4.352, 0.642, 12.512], [7.264, 9.286, 12.565], [7.21, 5.973, 12.556], [1.387, 2.389, 12.627], [3.439, 5.916, 13.858], [3.429, 2.447, 13.904], [3.434, 9.303, 13.936], [6.238, 4.199, 13.932], [6.258, 10.979, 14.008], [6.246, 7.633, 13.984], [0.438, 0.703, 14.014], [4.33, 4.199, 15.463], [1.458, 5.894, 15.471], [1.442, 2.489, 15.484], [4.331, 7.583, 15.513], [7.265, 9.286, 15.546], [4.324, 0.782, 15.557], [4.328, 10.967, 15.566], [3.376, 9.26, 17.073], [6.284, 7.572, 17.056], [3.38, 5.884, 17.031], [0.478, 0.792, 17.062], [6.272, 10.969, 17.078], [6.284, 4.201, 17.026], [3.374, 2.511, 17.032], [4.348, 7.569, 18.625], [7.252, 5.884, 18.598], [4.35, 4.199, 18.583], [4.326, 10.977, 18.606], [7.239, 9.264, 18.62], [1.433, 2.506, 18.579], [4.336, 0.791, 18.586], [3.37, 9.281, 20.174], [6.288, 7.57, 20.183], [3.375, 5.872, 20.166], [0.476, 0.787, 20.126], [6.273, 10.976, 20.155], [6.282, 4.194, 20.153], [3.378, 2.498, 20.123]]}, "structure_relaxed_in_r2scan": {"lattice_angstrom": [[5.808, 0.0, 0.0], [2.884, 11.902, 0.0], [2.966, 1.604, 37.299]], "species": ["P", "P", "P", "P", "P", "P", "P", "Mo", "Mo", "Mo", "Mo", "Mo", "Mo", "Mo", "P", "P", "P", "P", "P", "P", "P", "O", "O", "O", "O", "Ga", "Ga", "Ga", "Ga", "O", "O", "Ga", "Ga", "O", "O", "O", "O", "O", "O", "Ga", "Ga", "O", "O", "O", "O", "Ga", "Ga", "O", "O", "Ga", "Ga", "Ga", "Ga", "Ga", "Ga", "O", "O", "O", "O", "O", "O", "Ga", "Ga", "Ga", "Ga", "O", "O", "O", "O", "O", "O", "Ga", "Ga", "Ga", "Ga", "O", "O", "O", "O", "O", "O", "Ga", "Ga", "Ga", "Ga", "O", "O", "O", "O", "O", "O", "Ga", "Ga", "Ga", "Ga", "O", "O", "O", "O", "O", "O", "Ga", "Ga", "Ga", "Ga", "O", "O", "O", "O", "O", "O", "Ga", "Ga", "Ga", "Ga", "O", "O", "O", "O", "O", "O", "Ga", "Ga", "Ga", "Ga", "O", "O", "O", "O", "O", "O", "Ga", "Ga", "Ga", "Ga", "O", "O", "O", "O", "O", "O", "Ga", "O", "Ga", "O", "Ga", "O", "Ga", "O", "O", "O", "O", "O", "Ga", "O", "O", "Ga", "O", "Ga", "Ga", "O", "O", "Ga", "Ga", "Ga", "O", "O", "O", "O", "P", "P", "P", "P", "P", "P", "P", "Mo", "Mo", "Mo", "Mo", "Mo", "Mo", "Mo", "P", "P", "P", "P", "P", "P", "P", "Mo", "Mo", "Mo", "Mo", "Mo", "Mo", "Mo", "P", "P", "P", "P", "P", "P", "P", "Mo", "Mo", "Mo", "Mo", "Mo", "Mo", "Mo"], "cartesian_positions_angstrom": [[4.262, 11.075, -15.692], [4.272, 0.887, -15.69], [7.188, 5.97, -15.574], [7.195, 9.408, -15.643], [1.374, 2.556, -15.626], [4.272, 7.672, -15.579], [4.267, 4.276, -15.562], [0.373, 0.784, -14.136], [6.178, 11.159, -14.136], [6.217, 4.228, -14.047], [6.236, 7.74, -14.066], [3.353, 9.457, -14.048], [3.326, 2.482, -14.044], [3.304, 5.981, -13.966], [7.161, 9.538, -12.747], [1.324, 2.409, -12.74], [4.24, 4.172, -12.647], [4.354, 7.774, -12.659], [4.305, 0.765, -12.603], [4.306, 11.182, -12.605], [7.024, 6.037, -12.595], [4.4, 4.212, -10.972], [4.3, 7.668, -10.989], [4.342, 0.387, -11.002], [4.361, 11.562, -10.993], [2.67, 6.712, -10.811], [6.037, 5.114, -10.733], [1.406, 2.12, -10.528], [7.278, 9.754, -10.532], [1.577, 3.979, -10.244], [7.225, 7.912, -10.188], [4.321, 10.83, -9.29], [4.384, 1.066, -9.282], [5.864, 9.813, -9.168], [2.825, 2.06, -9.164], [2.663, 10.104, -9.135], [6.017, 1.849, -9.112], [2.964, 5.966, -9.117], [5.77, 5.91, -9.072], [2.954, 4.09, -9.016], [5.783, 7.789, -9.013], [4.408, 11.821, -7.7], [4.284, 0.076, -7.694], [4.498, 7.957, -7.605], [4.208, 3.927, -7.59], [2.898, 7.049, -7.635], [5.806, 4.834, -7.595], [1.582, 3.852, -7.508], [7.129, 8.046, -7.502], [1.384, 1.839, -7.564], [7.318, 10.059, -7.565], [4.348, 10.858, -6.117], [4.348, 1.046, -6.115], [2.978, 4.063, -6.055], [5.714, 7.841, -6.057], [2.729, 10.001, -6.084], [5.967, 1.902, -6.083], [5.928, 9.868, -6.08], [2.766, 2.031, -6.076], [2.866, 6.006, -6.1], [5.834, 5.899, -6.086], [5.802, 4.873, -4.557], [2.89, 7.029, -4.557], [7.328, 10.013, -4.557], [1.364, 1.888, -4.557], [4.192, 3.996, -4.557], [4.5, 7.906, -4.557], [1.58, 3.888, -4.557], [7.111, 8.013, -4.557], [4.309, 0.045, -4.557], [4.382, 11.857, -4.557], [4.339, 10.824, -3.038], [4.352, 1.078, -3.038], [2.982, 4.062, -3.038], [5.709, 7.839, -3.038], [2.729, 9.947, -3.038], [5.962, 1.955, -3.038], [5.926, 9.839, -3.038], [2.766, 2.062, -3.038], [2.847, 5.996, -3.038], [5.844, 5.906, -3.038], [5.802, 4.873, -1.519], [2.89, 7.029, -1.519], [7.328, 10.013, -1.519], [1.364, 1.888, -1.519], [4.192, 3.996, -1.519], [4.5, 7.906, -1.519], [1.58, 3.888, -1.519], [7.111, 8.013, -1.519], [4.309, 0.045, -1.519], [4.382, 11.857, -1.519], [4.339, 10.824, 0.0], [4.352, 1.078, 0.0], [2.982, 4.062, 0.0], [5.709, 7.839, 0.0], [2.729, 9.947, 0.0], [5.962, 1.955, 0.0], [5.926, 9.839, 0.0], [2.766, 2.062, 0.0], [2.847, 5.996, 0.0], [5.844, 5.906, 0.0], [5.802, 4.873, 1.519], [2.89, 7.029, 1.519], [7.328, 10.013, 1.519], [1.364, 1.888, 1.519], [4.192, 3.996, 1.519], [4.5, 7.906, 1.519], [1.58, 3.888, 1.519], [7.111, 8.013, 1.519], [4.309, 0.045, 1.519], [4.382, 11.857, 1.519], [4.339, 10.824, 3.038], [4.352, 1.078, 3.038], [2.982, 4.062, 3.038], [5.709, 7.839, 3.038], [2.729, 9.947, 3.038], [5.962, 1.955, 3.038], [5.926, 9.839, 3.038], [2.766, 2.062, 3.038], [2.847, 5.996, 3.038], [5.844, 5.906, 3.038], [5.802, 4.873, 4.557], [2.89, 7.029, 4.557], [7.328, 10.013, 4.557], [1.364, 1.888, 4.557], [4.192, 3.996, 4.557], [4.5, 7.906, 4.557], [1.58, 3.888, 4.557], [7.111, 8.013, 4.557], [4.309, 0.045, 4.557], [4.382, 11.857, 4.557], [4.343, 10.87, 6.115], [4.376, 1.01, 6.121], [2.993, 4.068, 6.102], [5.695, 7.846, 6.082], [2.733, 10.009, 6.059], [5.995, 1.852, 6.087], [5.913, 9.872, 6.066], [2.818, 2.029, 6.092], [2.85, 5.992, 6.075], [5.82, 5.926, 6.076], [7.318, 9.97, 7.53], [1.572, 3.855, 7.408], [1.437, 1.902, 7.562], [4.352, 7.998, 7.541], [2.774, 7.026, 7.594], [7.078, 8.064, 7.486], [5.914, 4.921, 7.627], [4.282, 4.057, 7.657], [4.298, 0.001, 7.685], [4.404, 11.815, 7.712], [5.924, 6.135, 9.064], [5.99, 1.896, 9.06], [5.178, 7.822, 9.179], [2.654, 9.933, 9.119], [2.834, 2.057, 9.127], [4.372, 1.076, 9.201], [2.957, 6.14, 9.182], [4.284, 10.779, 9.235], [3.391, 4.193, 9.278], [5.837, 9.694, 9.191], [1.716, 4.11, 10.046], [7.26, 5.884, 10.34], [1.361, 2.357, 10.41], [7.22, 10.073, 10.506], [4.502, 4.029, 10.798], [4.367, 0.127, 10.823], [4.468, 7.925, 10.875], [4.383, 11.406, 10.942], [4.362, 4.158, 12.396], [4.393, 7.671, 12.452], [4.354, 11.047, 12.521], [4.355, 0.648, 12.507], [7.246, 9.287, 12.585], [7.197, 5.974, 12.567], [1.379, 2.385, 12.617], [3.416, 5.908, 13.865], [3.414, 2.445, 13.881], [3.412, 9.306, 13.94], [6.251, 4.188, 13.914], [6.262, 10.982, 13.998], [6.254, 7.634, 13.975], [0.447, 0.703, 13.996], [4.334, 4.186, 15.432], [1.457, 5.887, 15.454], [1.447, 2.481, 15.461], [4.331, 7.577, 15.483], [7.262, 9.288, 15.535], [4.326, 0.786, 15.519], [4.329, 10.969, 15.546], [3.378, 9.255, 17.05], [6.274, 7.566, 17.041], [3.382, 5.876, 17.011], [0.476, 0.787, 17.037], [6.268, 10.978, 17.057], [6.276, 4.193, 17.006], [3.38, 2.504, 17.006], [4.34, 7.561, 18.602], [7.248, 5.884, 18.574], [4.341, 4.202, 18.572], [4.319, 10.971, 18.591], [7.237, 9.253, 18.592], [1.427, 2.506, 18.558], [4.332, 0.789, 18.57], [3.368, 9.258, 20.165], [6.282, 7.565, 20.182], [3.365, 5.884, 20.16], [0.476, 0.787, 20.109], [6.279, 10.958, 20.142], [6.281, 4.208, 20.14], [3.371, 2.497, 20.104]]}}], "notes_on_the_results": {"notes": ["at electron barriers under 0.31 eV the Fermi level is inside r²SCAN's own conduction band, whose electrons may hold the barrier up", "the search could add or remove atoms at the chemical potentials given, as if from a reservoir, and the interface energy includes what that gained; had the two crystals been their only source, with pure elements left over, the same cells would give 2.31 J/m², or less if those elements reacted in turn", "the valence edge is the highest level on the k-mesh, without spin–orbit coupling, so the gap and the hole barrier may be a little over this method's converged values"]}, "run_times": ["structure search with the learned potential PET-MAD (211 atoms): 1,003 s on 16 vCPUs (AMD EPYC).", "r²SCAN relaxation (211 atoms): 222 s on 16 vCPUs (AMD EPYC).", "r²SCAN single point (211 atoms): 728 s on 16 vCPUs (AMD EPYC)."]}